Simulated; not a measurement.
{"formula": "KPbSb", "space_group": "P6_3mc", "property": "band gap", "method": {"name": "HSE06, without phonons or spin–orbit coupling, but for the values that name the coupling", "program": "dft", "known_error": "In our tests on 56 compounds of Tl, Pb or Bi, HSE06 without spin–orbit coupling missed the measured gap by 0.5 eV on average, and was usually too wide."}, "notes": ["HSE06's band edges were sought on its k-mesh, at points where the ground state's bands lie at or near their edges, and where its own levels pointed to a narrower gap. So a place that symmetry doesn't fix is usually taken from those bands, and is only rough.", "The change that spin–orbit coupling makes to the gap is from HSE06 made self-consistent with it.", "The gap with the coupling is the one to compare with measurement.", "In our tests on 16 gaps under 4 eV, HSE06 with the coupling was 0.2 eV narrower than measured on average, and it can be 1 eV narrower in an ionic crystal.", "Coordinates of k are in the reciprocal axes of the conventional cell.", "The remaining notes are on the crystal's structure and ground state.", "The ground state's two gaps alone don't show whether spin–orbit coupling has inverted the bands."], "caution": "Some of these results are doubtful; see the notes after them.", "structure": {"cell": {"a": 4.538, "c": 12.537}, "sites": [["K", "2b", "1/3", "2/3", 0], ["Pb", "2a", 0, 0, 0.2033], ["Sb", "2b", "1/3", "2/3", 0.319]], "relaxed_in": "r²SCAN+rVV10", "starting_structure": "a calculated one, made by putting other elements into a structure from the Materials Project or the Crystallography Open Database and relaxing it with the learned potential PET-OMat"}, "values": {"band_gap_eV": 0.65, "gap_type": "indirect", "valence_top_at": "near k = (0.07, 0.04, 0)", "conduction_bottom_at": "Γ", "least_direct_gap_eV": 0.83, "least_direct_gap_at": "near k = (0.05, 0, 0)", "band_gap_with_spin_orbit_eV": 0.26, "gap_type_with_spin_orbit": "indirect, but nearly direct", "least_direct_gap_with_spin_orbit_eV": 0.29}, "ground_state": {"method": "r²SCAN+rVV10", "program": "dft", "energy_above_hull_meV_per_atom": 0, "band_gap_eV": 0.5, "band_gap_with_spin_orbit_eV": 0.21, "magnetic_order": "none"}, "notes_on_the_results": {"notes": ["At their nearest, the two edges' k-points lie 0.15 Å⁻¹ apart.", "In so narrow a gap the coupling may have inverted the bands, which this calculation doesn't check."]}, "run_times": {"this_property": ["HSE06 single point with band energies (6 atoms, 108 k-points, bands at 3 k-points): 34 s on 16 vCPUs (AMD EPYC).", "HSE06+SOC single point with band energies, 5 runs (6 atoms, 108 k-points): from 4.0 min (bands at 4 k-points) to 8.4 min (bands at 14 k-points) on 16 vCPUs, summing to 32 min.", "Together these used 8.7 vCPU-hours."]}}